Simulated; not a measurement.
{"formula": "SrWO4", "space_group": "I4_1/a", "property": "relaxed structure and ground state", "method": {"name": "BEEF-vdW", "program": "VASP 6.6.1", "in_general": "The crystal is relaxed with density functional theory in VASP, a plane-wave PAW code, using BEEF-vdW, a nonlocal van der Waals functional that was trained on molecules, solids and surfaces, with spin. DFT starts from a learned potential's guess (PET-MAD or PET-OMat) where that lies near the starting structure, and from the starting structure too where the guess goes far. A few collinear magnetic orders are tried wherever a moment survives, and the relaxation keeps the starting symmetry unless such an order lowers it. All this is at 0 K, for perfectly ordered crystals, without zero-point energy, spin–orbit coupling or a Hubbard U. VASP gives the energies, forces and stresses, and our own optimiser moves the atoms and the cell, with the stress corrected for the finite cutoff."}, "structure": {"origin_choice": 2, "cell": {"a": 5.514, "c": 12.251}, "sites": [["Sr", "4a", 0, 0.25, 0.125], ["W", "4b", 0, 0.25, 0.625], ["O", "16f", 0.1341, 0.0128, 0.7059]], "relaxed_in": "BEEF-vdW", "starting_structure": "a calculated one from the Materials Project", "before_relaxation": {"space_group": "I4_1/a", "origin_choice": 2, "cell": {"a": 5.44, "c": 11.94}, "sites": [["Sr", "4a", 0, 0.25, 0.125], ["W", "4b", 0, 0.25, 0.625], ["O", "16f", 0.1422, 0.0144, 0.708]]}}, "values": {"volume_Å3_per_atom": 15.52, "density_g_per_cm3": 5.98, "formation_energy_eV_per_atom": -2.746, "band_gap_eV": 4.5, "least_direct_gap_eV": 4.5, "magnetic_order": "none"}, "notes_on_the_results": {"notes": ["Relaxed SrWO₄: space group I4_1/a, 12 atoms in the primitive cell, 15.52 Å³ per atom, 5.98 g/cm³", "Neighbours: Sr has 8 O (4 at 2.63 and 4 at 2.67 Å) [SrO₈ triangular dodecahedron]. W has 4 O at 1.80 Å [WO₄ tetrahedron]. O has 1 W at 1.80 Å and 2 Sr at 2.63 and 2.67 Å. The shortest Sr–W distance is 3.90 Å.", "Formation energy: −2.746 eV per atom, from fcc Sr (space group Fm-3m), bcc W (space group Im-3m) and O₂ molecules.", "Magnetism: no moments survive from a start with parallel spins.", "Band gap (BEEF-vdW): 4.50 eV, direct, at Γ."]}, "run_times": {"this_calculation": ["VASP, BEEF-vdW single point, 2 runs (12 atoms): 64 s (32 k-points, spin-polarised, light settings) and 1.7 min (128 k-points) on 16 vCPUs (AMD EPYC).", "The learned potential PET-OMat, finite-difference Hessian to precondition DFT's relaxation (12 atoms): 9 s on 4 vCPUs (AMD EPYC).", "VASP, BEEF-vdW relaxation (12 atoms, 32 k-points, 3 steps): 2.9 min on 16 vCPUs (Intel Xeon).", "VASP, BEEF-vdW single point with band energies (12 atoms, 4×4×4 k-mesh, bands at 52 k-points): 1.7 min on 16 vCPUs (AMD EPYC).", "Together these used 2.0 vCPU-hours."]}}